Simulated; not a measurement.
{"formula": "Sr3Ag4Al4", "space_group": "I-43m", "property": "relaxed structure and formation energy", "method": {"name": "r²SCAN", "program": "dft", "known_error": "On alloys and other crystals with few anions or none in our tests, it missed measured formation enthalpies by 0.05 eV per atom and volumes by 1.5% on average. Its competing phases and elements may have used any of our builds. Put on one zero, their energies agreed within 0.13 meV per atom in nine of ten, but about one magnetic run in fifty ended in another state."}, "notes": ["A learned potential took the relaxation's first steps, and DFT finished it. No distortion of lower symmetry was looked for, except any that an order of spins or orbitals brings, so the crystal may be unstable against one.", "The hull is built from a list of measured and predicted phases of these elements, in the same method. Most of those were relaxed by a learned potential and then loosely by DFT, which in a few left the potential's cell as it was.", "In our tests the cohesive energies of 22 transition metals missed by 0.4 eV per atom on average, and a compound carries its elements' errors in proportion.", "The states at the Fermi level are averaged over about 0.1 eV.", "The formation energy is relative to fcc Sr (ferromagnetic in r²SCAN, unlike the real metal; the moments lower that metal by about 8 meV per Sr atom), fcc Ag and fcc Al.", "Our list of phases has no other structure of this formula, so none was compared."], "caution": "Some of these results are doubtful; see the notes after them.", "values": {"formation_energy_eV_per_atom": -0.275, "energy_above_hull_meV_per_atom": 23, "cohesive_energy_eV_per_atom": 3.11, "band_gap_eV": 0.0, "states_at_fermi_level_per_eV_per_atom": 0.89, "unenhanced_sommerfeld_coefficient_mJ_per_K2_per_mol_of_atoms": 2.1, "density_g_per_cm3": 4.99, "volume_Å3_per_atom": 24.27, "magnetic_order": "none", "dimensions_of_bonding": 3, "is_polar": false, "nearest_neighbours_Å": {"Ag–Al": 2.55, "Sr–Ag": 3.33}, "neighbours": {"Sr": "8 Ag (4 at 3.33 and 4 at 3.85 Å), 4 Al at 3.36 Å and 4 Sr at 4.06 Å", "Ag": "4 Al (1 at 2.55 and 3 at 2.71 Å) and 6 Sr (3 at 3.33 and 3 at 3.85 Å)", "Al": "4 Ag (1 at 2.55 and 3 at 2.71 Å), 3 Al at 2.86 Å and 3 Sr at 3.36 Å"}, "lowest_mixture_of_other_formulas": [{"formula": "SrAg2Al3", "space_group": "P6/mmm", "share_of_atoms": 0.654, "formation_energy_eV_per_atom": -0.302, "structure_is_from": "Alexandria"}, {"formula": "SrAg", "space_group": "Pnma", "share_of_atoms": 0.291, "formation_energy_eV_per_atom": -0.289, "structure_is_from": "the Materials Project"}, {"formula": "SrAl2", "space_group": "Imma", "share_of_atoms": 0.054, "formation_energy_eV_per_atom": -0.3, "structure_is_from": "the Materials Project"}], "energy_above_that_mixture_meV_per_atom": 23}, "structure": {"cell": {"a": 8.113}, "sites": [["Sr", "6b", 0, 0.5, 0.5], ["Ag", "8c", 0.1941, 0.1941, 0.1941], ["Al", "8c", 0.3752, 0.3752, 0.3752]], "relaxed_in": "r²SCAN", "before_relaxation": {"source": "a calculated one from the Alexandria database", "space_group": "I-43m", "cell": {"a": 8.169}, "sites": [["Sr", "6b", 0, 0.5, 0.5], ["Ag", "8c", 0.1945, 0.1945, 0.1945], ["Al", "8c", 0.3755, 0.3755, 0.3755]]}}, "notes_on_the_results": {"notes": ["In a separate calculation of its elastic constants at 0 K, a strain lowered the structure's energy, so it came out mechanically unstable. These values are for it undistorted.", "The relaxed crystal is itself among the listed phases, one built by analogy with a form of Sr₃Au₄Al₄.", "No lower state came from starting with parallel spins. The first, coarse run had moments, which died in the relaxation."]}, "run_times": {"relaxation_and_ground_state": ["The learned potential PET-MAD, first guess at the structure, which DFT may not use (11 atoms): 12 s on 4 vCPUs (AMD EPYC).", "r²SCAN single point, 5 runs (11 atoms): from 7 s (5×5×5 k-mesh, light settings) to 17 s (7×7×7 k-mesh) on 4 vCPUs (AMD EPYC), summing to 61 s.", "r²SCAN relaxation, 2 runs (11 atoms, 6×6×6 k-mesh, spin-polarised, 5 steps): 13 to 14 s each on 16 vCPUs (AMD EPYC).", "r²SCAN single point with band energies (11 atoms, 6×6×6 k-mesh, bands at 50 k-points): 27 s on 4 vCPUs (AMD EPYC).", "Together these used 14 vCPU-minutes."]}}